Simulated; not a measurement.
{"formula": "V6AuSn", "space_group": "Pm-3", "property": "magnetocrystalline anisotropy and orbital moments", "method": {"name": "r²SCAN with spin–orbit coupling, in the projected form, by second variation, summed by tetrahedra, without the spins' canting", "program": "dft", "known_error": "On 20 ferromagnetic metals in our tests, given their measured structures and orders, it had the measured easy direction for 16 and the anisotropy constant within a factor of two for 10, but another order can reverse its sign. r²SCAN has no unique form for spins that can tilt. On 60 random magnets with small cells, in the DFT code but with smearing, older PAW data and coarser k-meshes, the spin–orbit part in its multicollinear form, which we trust less, differed from the projected form's by a median of 21%, and had the other sign for 6."}, "notes": ["With so heavy an element, second variation can be a third off a self-consistent result.", "The anisotropy is for 0 K, and includes the dipolar energy. We haven't tested the orbital moments against measurements.", "The remaining notes are on the crystal's structure and ground state.", "r²SCAN can give a metal moments that are too large, or that the real one lacks, and can choose the wrong order."], "caution": "The crystal's structure or ground state is in some doubt; see the notes after the results.", "structure": {"cell": {"a": 4.955}, "sites": [["V", "6f", 0.2459, 0, 0.5], ["Au", "1a", 0, 0, 0], ["Sn", "1b", 0.5, 0.5, 0.5]], "relaxed_in": "r²SCAN", "starting_structure": "a calculated one from the Open Quantum Materials Database"}, "values": {"anisotropy_constant_MJ_per_m3": -0.58, "anisotropy_energy_meV_per_magnetic_atom": -0.073, "easy_plane_at_right_angles_to": "[111]", "direction_is_clear_of_the_k_point_error": true, "orbital_moments_μB": {"spins along [111]": {"V": -0.017}, "spins along [2 −1 −1]": {"V": -0.021}}}, "ground_state": {"method": "r²SCAN", "program": "dft", "energy_above_hull_meV_per_atom": 19, "magnetic_order": "antiferromagnetic"}, "notes_on_the_results": {"notes": ["In the calculated order, spins are opposed in all of the V–V pairs at 2.44 Å and in all at 2.52 Å. The real crystal's pattern can be another.", "Spin–orbit coupling is added to the collinear state by second variation. In r²SCAN the spin moments within atomic spheres are V ±1.35 μB.", "The spins lie in the plane at right angles to [111]. Along [111] they cost 0.073 meV per magnetic atom more, so K = −0.58 MJ/m³, to within about 0.05 from the k-points and how they are summed. The order has less symmetry than the crystal, and these directions are for one of its domains.", "In meV per magnetic atom, the energy along [2 −1 −1] less that along [111] is made of −0.069 from spin–orbit coupling in second variation with smearing, −0.012 from removing the smearing and +0.008 from the dipolar fields between the atoms (without a sample's shape). Half the change in each element's spin–orbit energy is V −0.050, Au −0.015, Sn +0.006. That splits what two elements cause together equally between them, and would add up to the first part if second order were exact.", "Orbital moments are means over a site's atoms, projected on orthogonalised (Löwdin) atomic orbitals, in second variation, and positive where parallel to the atom's spin.", "The dipolar part is summed over the spin density of the run without spin–orbit coupling. It leaves out each atom's field on itself, taking an atom to be all the points that lie nearest to it. With touching spheres as the atoms, it would be +0.009 meV per magnetic atom, in place of +0.008.", "In its projected form, r²SCAN sees the spin density only along the direction that is being tested, so a tilt of the spins away from that direction has no exchange field. Symmetry lets the spins cant when they lie along some of these directions. The projected form leaves out the energy of that canting, which can exceed the whole anisotropy, and reverse its sign.", "The finest k-mesh has 11,664 points. The directions' energies are summed on it by tetrahedra, which have no smearing but converge more slowly with the k-mesh. The density, the spin and orbital moments and the elements' shares have a Gaussian smearing of 0.1 eV. The PAW data and the cutoff, of 462 eV, are the defaults of the DFT code.", "The remaining notes are on the crystal's structure and ground state.", "In its magnetic order, a distortion strains the crystal by up to 1.4% and shifts atoms by up to 0.04 Å, which is averaged out in the structure that is given."]}, "run_times": {"this_property": ["r²SCAN single point (8 atoms, 432 k-points, spin-polarised): 62 s on 4 vCPUs (Intel Xeon).", "NumPy and SciPy, dipolar sum over the spin density: 5 s on 4 vCPUs (Intel Xeon).", "r²SCAN single point with force-theorem magnetic anisotropy, continued from the converged state, 2 runs (8 atoms, 432 k-points, spin-polarised): 14 min (3,456-point k-mesh for the non-self-consistent bands) and 38 min (11,664-point k-mesh for the non-self-consistent bands) on 4 vCPUs (Intel Xeon).", "Together these used 3.5 vCPU-hours."]}}